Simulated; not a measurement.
{"formula": "C22H24CoN4O8", "space_group": "P-1", "property": "relaxed structure and formation energy", "method": {"name": "r²SCAN+rVV10", "program": "dft", "known_error": "On molecular and organic crystals with hydrogen in our tests, none with a Hubbard U, it put 14 formation energies 0.1 eV per atom below their measured enthalpies, and made volumes 5% too small, on average. Its competing phases and elements may have used one too. Put on one zero, their energies agreed within 0.13 meV per atom in nine of ten, but about one magnetic run in fifty ended in another state."}, "notes": ["The hull is built from a list of measured and predicted phases of these elements, in the same method. Most of those were relaxed by a learned potential and then loosely by DFT, which in a few left the potential's cell as it was.", "In our tests the cohesive energies of 22 transition metals missed by 0.4 eV per atom on average, and a compound carries its elements' errors in proportion.", "The formation energy leaves out zero-point energy, which matters with so much hydrogen.", "An organic compound can lie far above the hull and still keep, since its bonds change only over high barriers.", "The groups are judged by their atoms' distances, and leave out bonds to metals.", "A label such as N1 counts that element's sites, in the structure's order.", "The formation energy is relative to N₂ molecules, H₂ molecules, ferromagnetic fcc Co (lower in r²SCAN+rVV10 than its usual form), graphite and O₂ molecules.", "Our list of phases has no other structure of this formula, so none was compared.", "Without a U, the gap in r²SCAN+rVV10 of a compound with moments on an open d shell can be several times too narrow.", "r²SCAN+rVV10 can choose the wrong magnetic order, or give one to a crystal that really has none."], "caution": "Some of these results are doubtful; see the notes after them.", "structure": {"cell": {"a": 7.286, "b": 8.823, "c": 9.205, "alpha": 79.23, "beta": 80.43, "gamma": 70.46}, "sites": [["N", "2i", 0.1507, 0.9506, 0.7898], ["N", "2i", 0.297, 0.7894, 0.6162], ["H", "2i", 0.047, 0.295, 0.7031], ["H", "2i", 0.0469, 0.5987, 0.0448], ["H", "2i", 0.1117, 0.4098, 0.4385], ["H", "2i", 0.2354, 0.6935, 0.8427], ["H", "2i", 0.2322, 0.4396, 0.0492], ["H", "2i", 0.2134, 0.7066, 0.1069], ["H", "2i", 0.2666, 0.2338, 0.2477], ["H", "2i", 0.2785, 0.7262, 0.3476], ["H", "2i", 0.3712, 0.7953, 0.0666], ["H", "2i", 0.3684, 0.9343, 0.31], ["H", "2i", 0.3876, 0.0575, 0.9089], ["H", "2i", 0.4563, 0.4728, 0.2464], ["Co", "1a", 0, 0, 0], ["C", "2i", 0.115, 0.2164, 0.6188], ["C", "2i", 0.1516, 0.2795, 0.4712], ["C", "2i", 0.1682, 0.0477, 0.6541], ["C", "2i", 0.2287, 0.8001, 0.7616], ["C", "2i", 0.2414, 0.1789, 0.3615], ["C", "2i", 0.2589, 0.9478, 0.5428], ["C", "2i", 0.3003, 0.1681, 0.9588], ["C", "2i", 0.2982, 0.011, 0.3952], ["C", "2i", 0.3778, 0.6287, 0.4136], ["C", "2i", 0.3987, 0.6431, 0.5574], ["C", "2i", 0.4791, 0.4856, 0.3562], ["O", "2i", 0.1208, 0.1868, 0.9961], ["O", "2i", 0.156, 0.5333, 0.1006], ["O", "2i", 0.2299, 0.8141, 0.1001], ["O", "2i", 0.386, 0.2648, 0.9744]], "relaxed_in": "r²SCAN+rVV10", "before_relaxation": {"source": "a measured one from the Crystallography Open Database", "space_group": "P-1", "cell": {"a": 7.497, "b": 9.136, "c": 9.443, "alpha": 78.29, "beta": 77.86, "gamma": 67.72}, "sites": [["N", "2i", 0.1431, 0.9489, 0.7854], ["N", "2i", 0.295, 0.7895, 0.6135], ["H", "2i", 0.0534, 0.2756, 0.6883], ["H", "2i", 0.0565, 0.5927, 0.0551], ["H", "2i", 0.1228, 0.3784, 0.4469], ["H", "2i", 0.2249, 0.7136, 0.8269], ["H", "2i", 0.2325, 0.4428, 0.0401], ["H", "2i", 0.2358, 0.7205, 0.0863], ["H", "2i", 0.2757, 0.2143, 0.2693], ["H", "2i", 0.2953, 0.7132, 0.3624], ["H", "2i", 0.3579, 0.8142, 0.0608], ["H", "2i", 0.3681, 0.9394, 0.3252], ["H", "2i", 0.3714, 0.0661, 0.9103], ["H", "2i", 0.4644, 0.4732, 0.2701], ["Co", "1a", 0, 0, 0], ["C", "2i", 0.1143, 0.2085, 0.6169], ["C", "2i", 0.157, 0.2686, 0.4729], ["C", "2i", 0.166, 0.0434, 0.6514], ["C", "2i", 0.2209, 0.8016, 0.7563], ["C", "2i", 0.25, 0.169, 0.3653], ["C", "2i", 0.2604, 0.9446, 0.5423], ["C", "2i", 0.2938, 0.159, 0.9503], ["C", "2i", 0.3048, 0.0056, 0.397], ["C", "2i", 0.3773, 0.6276, 0.4175], ["C", "2i", 0.3993, 0.642, 0.5552], ["C", "2i", 0.4786, 0.4844, 0.3624], ["O", "2i", 0.1182, 0.1792, 0.9873], ["O", "2i", 0.1838, 0.5285, 0.085], ["O", "2i", 0.2375, 0.8098, 0.0899], ["O", "2i", 0.3762, 0.2496, 0.9612]]}}, "values": {"formation_energy_eV_per_atom": -0.357, "energy_above_hull_meV_per_atom": 158, "cohesive_energy_eV_per_atom": 4.98, "band_gap_eV": 1.82, "gap_is_direct": true, "least_direct_gap_eV": 1.82, "density_g_per_cm3": 1.62, "volume_Å3_per_atom": 9.23, "magnetic_order": "ferromagnetic", "kind_of_order_is_decided_in_this_method": false, "net_moment_μB_per_formula_unit": 3.0, "covalent_groups_of_non_metals_per_formula_unit": {"C20H14N4": 1, "H2O": 4, "CHO2": 2}, "dimensions_of_bonding": 1, "is_polar": false, "nearest_neighbours_Å": {"H–O": 0.97, "H–C": 1.08, "C–O": 1.25, "N–C": 1.31, "N–Co": 2.1}, "neighbours": {"N1": "2 C at 1.31 and 1.39 Å (106° apart) and 1 Co at 2.10 Å", "N2": "3 C (1 at 1.36, 1 at 1.39 and 1 at 1.41 Å)", "H1, H3, H4, H7, H8, H10, H11 and H12": "1 C at 1.08 to 1.11 Å", "H2 and H5": "1 O at 0.97 to 0.98 Å, facing 1 O at 1.76 to 1.89 Å (O–H···O 142 to 173°)", "H6 and H9": "1 O at 0.99 Å, facing 1 O at 1.67 to 1.73 Å (O–H···O 171°)", "Co": "2 N at 2.10 Å and 4 O (2 at 2.10 and 2 at 2.11 Å) [CoN₂O₄ octahedron, angles 85 to 95°]", "C1, C2, C5, C8, C9 and C11": "1 H at 1.08 Å and 2 C at 1.38 to 1.40 Å (C–C–C 117 to 122°)", "C3, C6 and C10": "1 N at 1.39 to 1.41 Å and 2 C at 1.39 to 1.41 Å", "C4": "1 H at 1.08 Å and 2 N at 1.31 and 1.36 Å (N–C–N 113°)", "C7": "1 H at 1.11 Å and 2 O at 1.25 and 1.26 Å (O–C–O 125°)", "O1": "1 C at 1.26 Å and 1 Co at 2.10 Å (C–O–Co 122°)", "O2": "2 H at 0.97 and 0.98 Å (109° apart)", "O3": "2 H at 0.99 Å (104° apart) and 1 Co at 2.11 Å", "O4": "1 C at 1.25 Å"}, "lowest_mixture_of_other_formulas": [{"formula": "C", "share_of_atoms": 0.356}, {"formula": "(NH4)2CO3·H2O", "space_group": "Pnma", "share_of_atoms": 0.288, "formation_energy_eV_per_atom": -0.855, "structure_is_from": "OQMD"}, {"formula": "NH3·H2O", "space_group": "Pbca", "share_of_atoms": 0.237, "formation_energy_eV_per_atom": -0.675}, {"formula": "H2O", "space_group": "R-3", "share_of_atoms": 0.102, "formation_energy_eV_per_atom": -1.067, "structure_is_from": "the Materials Project"}, {"formula": "Co", "share_of_atoms": 0.017}], "energy_above_that_mixture_meV_per_atom": 158}, "measured": ["Measured at an unlisted temperature: a = 7.497 Å, b = 9.136 Å, c = 9.443 Å, α = 78.29°, β = 77.86° and γ = 67.72° (Huang et al., Acta Crystallographica E, 2012; COD 2233460). The relaxed volume is 6.1% smaller. In the measured cell, the relaxed fractional coordinates put every atom within 0.28 Å of its measured place."], "notes_on_the_results": {"notes": ["DFT reaches this structure both by itself and after a learned potential has taken the relaxation's first steps. No distortion of lower symmetry was looked for, except any that an order of spins or orbitals brings, so the crystal may be unstable against one.", "Another state ties with parallel spins, which are shown by convention.", "Its volume ends 6% smaller than in the measured structure from which it began. The calculation leaves out thermal and zero-point expansion.", "The strongest bonds, judged by their lengths, form chains and separate H₂O groups, and the shortest contact between those is H–O at 1.67 Å. That joins two of one kind of part, and not parts of different kinds. Between atoms other than H it is O–O at 2.65 Å.", "The magnetic order is undecided, since the lowest states are too close to rank with confidence. The spins lie 7.3 Å or more apart and hardly couple, so they would be paramagnetic at all but the lowest temperatures.", "The band gap is direct, at the zone-boundary point k = (0, 0, 0.5). Both edges of the gap belong to the minority spin. The valence bands are as high at Γ, to within 0.01 eV. Here k is in the reciprocal axes of the conventional cell."]}, "run_times": {"relaxation_and_ground_state": ["The learned potential PET-OMat, first guess at the structure, which DFT may not use (59 atoms): 48 s on 4 vCPUs (AMD EPYC).", "r²SCAN+rVV10 single point, 16 runs: from 11 s (59 atoms, 24 k-points, light settings) to 45 s (59 atoms, 24 k-points, spin-polarised, light settings) on 16 vCPUs (AMD EPYC), summing to 5.8 min.", "r²SCAN+rVV10 relaxation, 6 runs (spin-polarised): from 23 s (59 atoms, 24 k-points, 2 steps) to 2.7 min (118 atoms, 45 k-points, 2 steps) on 16 vCPUs (AMD EPYC), summing to 6.9 min.", "r²SCAN+rVV10 single point with band energies, 2 runs (59 atoms, 90 k-points, spin-polarised): 63 s (bands at 23 k-points) and 65 s (bands at 53 k-points) on 16 vCPUs (AMD EPYC).", "Together these used 4.0 vCPU-hours."]}}